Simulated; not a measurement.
{"formula": "CsGdTe2", "space_group": "R-3m", "property": "magnetic ground state among collinear orders", "method": {"name": "r²SCAN+rVV10", "program": "dft", "known_error": "On compounds whose moments are Gd's in our tests, it told rightly whether a magnet has a net moment or is an antiferromagnet in 74 of 88, and gave a net moment to 14 of the 68 antiferromagnets. Its competing phases and elements may have used any of our builds. Put on one zero, their energies agreed within 0.13 meV per atom in nine of ten, but about one magnetic run in fifty ended in another state."}, "notes": ["The moments are spins alone, and a site's is that within a sphere whose radius is about 0.4 of its atom's shortest bond.", "The values with spin–orbit coupling rest on a further run, with no atom moved and the spins started along c. All the others leave it out.", "The gap in r²SCAN+rVV10 is typically 20 to 30% too narrow, by our tests.", "With spin–orbit coupling a gap in r²SCAN+rVV10 is usually too narrow, so it needn't be nearer the real one than the gap without.", "The nearest spins form triangles, whose three spins can't all be opposed. So a non-collinear order, which this search leaves out, may be lower."], "caution": "Some of these results are doubtful; see the notes after them.", "values": {"magnetic_order": "antiferromagnetic", "kind_of_order_is_decided_in_this_method": true, "net_moment_μB_per_formula_unit": 0.0, "site_moments_μB": {"Gd": [7.03, -7.03]}, "with_spin_orbit": {"sizes_of_spin_moments_μB": {"Gd": 7.01}}, "without_it_on_the_same_k_points": {"sizes_of_spin_moments_μB": {"Gd": 7.03}}, "list_of_orders": [{"order": "the ground state's order (spins opposed in 2/3 of the Gd–Gd pairs at 4.54 Å and 1/3 at 9.23 Å)", "energy_meV_per_magnetic_atom": -1.3}, {"order": "spins opposed in 2/3 of the Gd–Gd pairs at 4.54 Å and 2/3 at 9.23 Å", "energy_meV_per_magnetic_atom": -1.2}, {"order": "spins opposed in none of the Gd–Gd pairs at 4.54 Å and all at 9.23 Å", "energy_meV_per_magnetic_atom": -0.1}, {"order": "parallel spins", "energy_meV_per_magnetic_atom": 0}]}, "structure": {"cell": {"a": 4.541, "c": 26.573}, "sites": [["Cs", "3a", 0, 0, 0], ["Gd", "3b", 0, 0, 0.5], ["Te", "6c", 0, 0, 0.2309]], "relaxed_in": "r²SCAN+rVV10", "starting_structure": "a calculated one from the Alexandria database"}, "ground_state": {"method": "r²SCAN+rVV10", "program": "dft", "energy_above_hull_meV_per_atom": 0}, "notes_on_the_results": {"notes": ["By their coarse meshes of k-points, the list's energies can be several meV off.", "Spins are opposed in 2/3 of the Gd–Gd pairs at 4.54 Å. The spins form alternating (101) layers, 3.9 Å apart.", "This is the lowest state found from four collinear starts. The list's distances and energies, per Gd, are from rougher runs with fewer k-points, on the structure relaxed from parallel spins. With the two compared states relaxed and with the full k-points, this state lies 1.3 meV per Gd below parallel spins."]}}